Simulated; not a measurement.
{"formula": "Li2NpTe3", "space_group": "C2/m", "property": "magnetic ground state among collinear orders", "method": {"name": "r²SCAN+rVV10", "program": "dft", "known_error": "On compounds of Ce, Yb and the actinides in our tests, it told rightly whether a magnet has a net moment or is an antiferromagnet in 29 of 41, and gave moments to 30 of 43 that have no magnetic order."}, "notes": ["The moments are spins alone, and a site's is that within a sphere whose radius is about 0.4 of its atom's shortest bond.", "The values with spin–orbit coupling rest on a further run, with no atom moved and the spins started along c. All the others leave it out. A small change in an actinide's spin doesn't show that the coupling matters little.", "A partly filled 5f shell has several states in r²SCAN, and a calculation can end in one that is up to 0.1 eV per atom above the lowest, with another gap and another ranking of the magnetic orders.", "The moments on neptunium are the spins alone, without the orbital moment, which opposes the spin and is usually as large or larger. The real moments on neptunium, and their order, may be quite different, or they may vanish.", "The fillings of the 5f orbitals in these states weren't compared, so some of the difference between them may not be a coupling of the spins.", "With moments on an open 5f shell, the gap in r²SCAN+rVV10 was typically one to two thirds of HSE06's in our tests, both without spin–orbit coupling, which may narrow them.", "With spin–orbit coupling a gap in r²SCAN+rVV10 is usually too narrow, so it needn't be nearer the real one than the gap without."], "caution": "Some of these results are doubtful; see the notes after them.", "values": {"magnetic_order": "antiferromagnetic", "kind_of_order_is_decided_in_this_method": true, "net_moment_μB_per_formula_unit": 0.0, "site_moments_μB": {"Np": [3.29, -3.29]}, "with_spin_orbit": {"sizes_of_spin_moments_μB": {"Np": 3.11}}, "without_it_on_the_same_k_points": {"sizes_of_spin_moments_μB": {"Np": 3.3}}, "list_of_orders": [{"order": "the ground state's order (spins opposed in all of the Np–Np pairs at 4.28 Å, all at 4.30 Å and 1/5 at 7.44 Å)", "energy_meV_per_magnetic_atom": -17.2}, {"order": "spins opposed in all of the Np–Np pairs at 4.28 Å, half at 4.30 Å and 7/10 at 7.44 Å", "energy_meV_per_magnetic_atom": -12.1}, {"order": "parallel spins", "energy_meV_per_magnetic_atom": 0}, {"order": "spins opposed in none of the Np–Np pairs at 4.28 Å, none at 4.30 Å and 2/5 at 7.44 Å", "energy_meV_per_magnetic_atom": 2.6}]}, "structure": {"cell": {"a": 7.488, "b": 12.97, "c": 7.365, "beta": 109.79}, "sites": [["Li", "2a", 0, 0, 0], ["Li", "2d", 0, 0.5, 0.5], ["Li", "4g", 0, 0.3284, 0], ["Np", "4h", 0, 0.1661, 0.5], ["Te", "4i", 0.2483, 0, 0.7564], ["Te", "8j", 0.2488, 0.1678, 0.2483]], "relaxed_in": "r²SCAN+rVV10", "starting_structure": "a calculated one from the Alexandria database"}, "ground_state": {"method": "r²SCAN+rVV10", "program": "dft", "energy_above_hull_meV_per_atom": 76}, "notes_on_the_results": {"notes": ["By their coarse meshes of k-points, the list's energies can be several meV off.", "Spins are opposed in all of the Np–Np pairs at 4.31 Å and in all at 4.33 Å. The spins form alternating (010) layers, 2.2 to 4.3 Å apart.", "This is the lowest state found from 12 collinear starts. The list's distances and energies, per Np, are from rougher runs with fewer k-points, on the structure relaxed from parallel spins. With the two compared states relaxed and with the full k-points, this state lies 23 meV per Np below parallel spins. The list leaves out further states, from +26 up. In the list, the states at 0 and +2.6 are metals."]}}